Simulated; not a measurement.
{"formula": "CaSO4", "space_group": "P6_422", "property": "electric field gradients and quadrupole couplings", "method": {"name": "r²SCAN", "program": "dft", "known_error": "In our tests on 74 crystals, 83 quadrupole couplings of various elements lay typically 10% from the measured ones, and within 25% four times in five, though small ones can be far off."}, "notes": ["The gradients are for atoms at rest. Vzz is the tensor's principal value of largest size. A coupling is the size of eQVzz/h, for the isotope's tabulated quadrupole moment Q (Stone, IAEA, INDC(NDS)-0833, 2021).", "The remaining notes are on the crystal's structure and ground state.", "A real form can lie above another if it is made at high pressure or temperature. DFT can also misrank two forms, as r²SCAN puts rutile above anatase, and hcp Co above bcc.", "The gap in r²SCAN is typically 20 to 30% too narrow, by our tests."], "structure": {"cell": {"a": 6.987, "c": 6.28}, "sites": [["Ca", "3c", 0.5, 0, 0], ["S", "3d", 0.5, 0, 0.5], ["O", "12k", 0.1363, 0.4472, 0.6917]], "relaxed_in": "r²SCAN", "starting_structure": "a measured one from the Crystallography Open Database"}, "values": {"sites": {"Ca": {"Vzz_1e21_V_per_m2": -2.8, "asymmetry": 0.01, "isotope": "43Ca", "quadrupole_coupling_size_MHz": 2.76, "highest_NQR_line_MHz": 0.591}, "S": {"Vzz_1e21_V_per_m2": 0.26, "asymmetry": 0.78, "isotope": "33S", "quadrupole_coupling_size_MHz": 0.432, "highest_NQR_line_MHz": 0.237}, "O": {"Vzz_1e21_V_per_m2": 13.2, "asymmetry": 0.11, "Vzz_axis": "towards a neighbouring S", "isotope": "17O", "quadrupole_coupling_size_MHz": 8.16, "highest_NQR_line_MHz": 2.44}}}, "ground_state": {"method": "r²SCAN", "program": "dft", "energy_above_hull_meV_per_atom": 13, "magnetic_order": "none"}, "notes_on_the_results": {"notes": ["Among the atoms of O, Vzz lies along 12 different directions.", "By Löwdin's projections, O's p orbital along the axis of Vzz holds 1.45 electrons, and the two across it 1.78 each on average. These counts move charge from anions to cations, so they compare only between sites with like neighbours, and to about 0.03 electron. In our tests such counts followed large changes of a gradient, but not always those of about 10%.", "The remaining notes are on the crystal's structure and ground state.", "The crystal's relaxation began in space group C222 with 18 atoms in the primitive cell, and ended within 0.03 Å of the higher symmetry of space group P6_422.", "The crystal lies 13 meV per atom above another structure of this formula, a measured one (COD 9017811) in space group Cmcm."]}, "run_times": {"this_property": ["r²SCAN single point with electric field gradients (18 atoms, 144 k-points): 15 s on 4 vCPUs (AMD EPYC).", "r²SCAN single point (18 atoms, 144 k-points): 17 s on 4 vCPUs (AMD EPYC).", "Together these used 2.1 vCPU-minutes."]}}